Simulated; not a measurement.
{"formula": "TmIn3", "space_group": "Pm-3m", "property": "relaxed structure and ground state", "method": {"name": "BLYP", "program": "our DFT code", "in_general": "The crystal is relaxed with density functional theory in our DFT code, a plane-wave PAW code, using BLYP, a GGA functional, with spin. DFT starts from a learned potential's guess (PET-MAD or PET-OMat) where that lies near the starting structure, and from the starting structure too where the guess goes far. A few collinear magnetic orders are tried wherever a moment survives, and the relaxation keeps the starting symmetry unless such an order lowers it. All this is at 0 K, for perfectly ordered crystals, without zero-point energy, spin–orbit coupling, a Hubbard U or long-range dispersion forces.", "caveats": ["Holding 4f in the core can leave false steps in formation energy against La and Lu, which keep it in the valence. We haven't measured them in BLYP. A frozen 4f shell overstates the lanthanides' contraction. In our r²SCAN tests against measured cells, insulators' volumes were typically 2% too large with Pr or Nd and 1 to 2% too small with Dy to Tm, against 0.5% too large with Y, La or Lu.", "Our PAW files hold the 4f electrons of Tm in the core, as those of a trivalent ion, so its 4f moments and levels are left out unless a method treats that shell by name."]}, "notes": ["Tm is calculated as trivalent, with its 4f electrons held in the core, so their moment and levels are left out. Its PAW file is pslibrary's, regenerated by Quantum ESPRESSO 7.5's atomic code with an added f projector that was set by agreement with VASP.", "Holding 4f in the core can leave false steps in formation energy against La and Lu, which keep it in the valence. We haven't measured them in BLYP. A frozen 4f shell overstates the lanthanides' contraction. In our r²SCAN tests against measured cells, insulators' volumes were typically 2% too large with Pr or Nd and 1 to 2% too small with Dy to Tm, against 0.5% too large with Y, La or Lu."], "structure": {"cell": {"a": 4.739}, "sites": [["Tm", "1a", 0, 0, 0], ["In", "3c", 0, 0.5, 0.5]], "relaxed_in": "BLYP", "starting_structure": "a measured one from the Crystallography Open Database", "before_relaxation": {"space_group": "Pm-3m", "cell": {"a": 4.549}, "sites": [["Tm", "1a", 0, 0, 0], ["In", "3c", 0, 0.5, 0.5]]}}, "values": {"volume_Å3_per_atom": 26.6, "density_g_per_cm3": 8.01, "formation_energy_eV_per_atom": -0.267, "band_gap_eV": 0.0, "magnetic_order_without_4f_moments": "none"}, "measured": ["Measured at an unlisted temperature: a = 4.549 Å (Yatsenko et al., Journal of the Less-Common Metals 90, 95, 1983; COD 1539395). The relaxed volume is 13.1% larger."], "notes_on_the_results": {"notes": ["Relaxed TmIn₃: space group Pm-3m, 4 atoms in the primitive cell, 26.60 Å³ per atom, 8.01 g/cm³", "Neighbours: Tm has 12 In at 3.35 Å [cuboctahedron]. In has 4 Tm at 3.35 Å and 8 In at 3.35 Å [cuboctahedron].", "Formation energy: −0.267 eV per atom, from hcp Tm (space group P6_3/mmc) and tetragonal In (space group I4/mmm).", "Magnetism: no moments. No lower state came from starting with parallel or opposed spins. Tm's 4f moment is left out, since its 4f electrons are held in the core.", "Band gap (BLYP): none, so it is a metal. The density of states at the Fermi level, averaged over about 0.1 eV, is 0.56 per eV per atom."]}, "run_times": {"this_calculation": ["Our DFT code, BLYP single point, 8 runs: from 2 s (4 atoms, 500 k-points, light settings) to 16 s (8 atoms, 250 k-points, spin-polarised, light settings) on 4 vCPUs (Intel Xeon), summing to 55 s.", "Our DFT code, BLYP relaxation, 2 runs (4 atoms): 13 s (500 k-points, 7 steps) and 20 s (2,048 k-points, 4 steps) on 4 vCPUs (Intel Xeon).", "Our DFT code, BLYP single point with band energies (4 atoms, 500 k-points, bands at 85 k-points): 5 s on 4 vCPUs (Intel Xeon).", "Together these used 6.2 vCPU-minutes."]}}